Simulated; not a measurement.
{"formula": "Ta5VW4", "space_group": "P4/mmm", "property": "magnetic moments under pressure", "method": {"name": "r²SCAN, from cells of slightly less and more volume with the shape and atoms relaxed, at 0 K", "program": "dft", "known_error": "In our tests of r²SCAN on three strongly magnetic metals, the net moment's fall with pressure was within 12% of the measured one in two of them, but three times too small in YFe₂, and in 29 crystals whose d ln m/d ln V was 1 or more, another meta-GGA found no magnetic order in half, and typically differed by a factor of two in the rest."}, "notes": ["The values leave out spin–orbit coupling.", "The remaining notes are on the crystal's structure and ground state.", "r²SCAN can give a metal moments that are too large, or that the real one lacks, and can choose the wrong order."], "caution": "Some of these results are doubtful; see the notes after them.", "values": {"log_moment_slope_with_log_volume": 4.88, "hydrostatic_bulk_modulus_GPa": 229}, "structure": {"cell": {"a": 3.227, "c": 16.033}, "sites": [["Ta", "1a", 0, 0, 0], ["Ta", "2g", 0, 0, 0.2013], ["Ta", "2g", 0, 0, 0.4009], ["V", "1d", 0.5, 0.5, 0.5], ["W", "2h", 0.5, 0.5, 0.1006], ["W", "2h", 0.5, 0.5, 0.3027]], "relaxed_in": "r²SCAN", "starting_structure": "a calculated one from the Alexandria database"}, "ground_state": {"method": "r²SCAN", "program": "dft", "energy_above_hull_meV_per_atom": 35, "magnetic_order": "antiferromagnetic"}, "notes_on_the_results": {"notes": ["With 2% less and more volume (steps of 0.02 in ln V), and the shape and atoms relaxed, in the same magnetic order, the pressure changes by +4.77 and −4.40 GPa, which is a bulk modulus of 229 GPa. Each 1% of volume changes a by 0.33% and c by 0.34%.", "The integral of the spin density's size, which is 0.24 μB per atom, changes by −10.28% when squeezed and by +9.23% when stretched, so d ln m/d ln V is 4.88.", "Its elastic constants didn't settle whether the structure is mechanically stable, and these results are for it with its symmetry kept."]}, "run_times": {"this_property": ["r²SCAN relaxation in a fixed cell, 7 runs (20 atoms, 256 k-points, spin-polarised): from 43 s (2 steps) to 2.2 min (4 steps) on 16 vCPUs, summing to 9.4 min."]}}